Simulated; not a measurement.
{"formula": "AgHg2InTe4", "space_group": "I-42m", "property": "electronic permittivity and Born charges", "method": {"name": "HSE06 perturbation theory, with the ions held, on the structure from r²SCAN+rVV10", "program": "dft", "known_error": "In our tests of HSE06 on 19 crystals without moments, the electronic permittivity was typically 2% from the measured one, and at worst 35% too low."}, "notes": ["The structure's stability wasn't tested in HSE06.", "The remaining notes are on the crystal's structure and ground state.", "r²SCAN+rVV10 puts Cu's and Ag's filled d levels too high, so such a compound's gap is typically 0.6 to 1.1 eV too narrow, and can close."], "caution": "Some of these results are doubtful; see the notes after them.", "structure": {"cell": {"a": 6.501, "c": 12.904}, "sites": [["Ag", "2a", 0, 0, 0], ["Hg", "4d", 0, 0.5, 0.25], ["In", "2b", 0, 0, 0.5], ["Te", "8i", 0.2475, 0.2475, 0.1223]], "relaxed_in": "r²SCAN+rVV10", "starting_structure": "a calculated one, made by putting other elements into a structure from the Materials Project or the Crystallography Open Database and relaxing it with the learned potential PET-OMat"}, "values": {"electronic_permittivity": null, "refractive_index": null, "principal_refractive_indices": null, "birefringence": null, "reflectance_below_the_gap": null, "electronic_polarisability_Å3_per_formula_unit": null, "electronic_permittivity_tensor": null, "born_charges_e": null}, "ground_state": {"method": "r²SCAN+rVV10", "program": "dft", "energy_above_hull_meV_per_atom": 1, "magnetic_order": "none"}, "notes_on_the_results": {"notes": ["The numbers that follow are only as calculated, and are too unsure to count as results. The response to a field didn't converge with the k-points of our usual mesh, and no finer one was run.", "Electronic permittivity ε∞, with the ions held: 9.51 in the plane of a and b and 9.56 along c, with a mean of 9.53. Well below the gap and above the vibrations, the mean gives a refractive index of 3.087, and the birefringence is 0.008, with the higher index for a field along c.", "Born charges in e, as means over directions: Ag +1.26, Hg +2.99, In +2.82 (principal values +2.65, +2.65 and +3.16), Te −2.52 (principal values −2.90, −2.82 and −1.83).", "Where the gap without exact exchange is narrow or closed, as it is here, HSE06's electronic permittivity can be far off.", "Spin–orbit coupling closes the gap in r²SCAN+rVV10, so these values, which leave it out, may be far off."]}, "run_times": {"this_property": ["HSE06 single point (8 atoms, 32 k-points): 30 s on 16 vCPUs (AMD EPYC).", "HSE06 DFPT permittivity and Born charges with their ground state (8 atoms, 32 k-points): 38 min on 16 vCPUs (Intel Xeon).", "Together these used 10 vCPU-hours."]}}